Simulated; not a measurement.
{"formula": "C6H34B20N2O2", "space_group": "P-1", "property": "electric field gradients and quadrupole couplings", "method": {"name": "r²SCAN+rVV10", "program": "dft", "known_error": "In our tests on 74 crystals, 83 quadrupole couplings of various elements lay typically 10% from the measured ones, and within 25% four times in five, though small ones can be far off."}, "notes": ["The gradients are for atoms at rest. Vzz is the tensor's principal value of largest size. A coupling is the size of eQVzz/h, for the isotope's tabulated quadrupole moment Q (Stone, IAEA, INDC(NDS)-0833, 2021). A site's number counts its element's sites in the structure's order.", "Our tests had no ²H, and no ¹⁴N in a molecule. Where water or a CH₃, NH₃ or NH₄ group turns, a measured coupling is an average, and can be far smaller.", "The remaining notes are on the crystal's structure and ground state.", "In a crystal of molecules, the gap in r²SCAN+rVV10 was typically 35 to 45% narrower than by G₀W₀ in our tests."], "caution": "Some of these results are doubtful; see the notes after them.", "structure": {"cell": {"a": 6.846, "b": 8.328, "c": 10.349, "alpha": 75.98, "beta": 86.15, "gamma": 76.45}, "sites": [["C", "2i", 0.0159, 0.2088, 0.1836], ["C", "2i", 0.1244, 0.8092, 0.9132], ["C", "2i", 0.1454, 0.3334, 0.1353], ["H", "2i", -0.0175, 0.2364, 0.5499], ["H", "2i", 0.0358, 0.8614, 0.9917], ["H", "2i", 0.0535, 0.4598, 0.1373], ["H", "2i", 0.0912, 0.5587, 0.6169], ["H", "2i", 0.106, 0.0441, 0.6149], ["H", "2i", 0.1103, 0.2475, 0.8274], ["H", "2i", 0.1445, 0.1376, 0.4561], ["H", "2i", 0.2119, 0.6847, 0.9635], ["H", "2i", 0.1957, 0.3348, 0.0327], ["H", "2i", 0.1906, 0.7642, 0.2883], ["H", "2i", 0.2245, 0.8906, 0.8656], ["H", "2i", 0.2736, 0.3067, 0.1999], ["H", "2i", 0.2695, 0.422, 0.3752], ["H", "2i", 0.3516, 0.8473, 0.5223], ["H", "2i", 0.4144, 0.5281, 0.8036], ["H", "2i", 0.4625, 0.8466, 0.0512], ["H", "2i", 0.4979, 0.0427, 0.2653], ["B", "2i", 0.2352, 0.4447, 0.6275], ["B", "2i", 0.2588, 0.2663, 0.764], ["B", "2i", 0.2791, 0.2357, 0.5976], ["B", "2i", 0.3495, 0.3964, 0.4786], ["B", "2i", 0.366, 0.747, 0.3025], ["B", "2i", 0.4148, 0.4154, 0.7509], ["B", "2i", 0.461, 0.7815, 0.4463], ["B", "2i", 0.4717, 0.1083, 0.7131], ["B", "2i", 0.4894, 0.2089, 0.836], ["B", "2i", 0.4977, 0.5612, 0.4206], ["O", "2i", 0.0236, 0.1256, 0.2994], ["N", "2i", 0.1216, 0.1571, 0.5511]], "relaxed_in": "r²SCAN+rVV10", "starting_structure": "a measured one from the Crystallography Open Database"}, "values": {"sites": {"C1": {"Vzz_1e21_V_per_m2": 6.04, "asymmetry": 0.27}, "C2": {"Vzz_1e21_V_per_m2": -0.69, "asymmetry": 0.88}, "C3": {"Vzz_1e21_V_per_m2": -0.7, "asymmetry": 0.99}, "H1": {"Vzz_1e21_V_per_m2": 3.26, "asymmetry": 0.01, "isotope": "2H", "quadrupole_coupling_size_MHz": 0.225, "highest_NQR_line_MHz": 0.169}, "H2": {"Vzz_1e21_V_per_m2": 2.77, "asymmetry": 0.03, "isotope": "2H", "quadrupole_coupling_size_MHz": 0.191, "highest_NQR_line_MHz": 0.145}, "H3": {"Vzz_1e21_V_per_m2": 2.73, "asymmetry": 0.02, "isotope": "2H", "quadrupole_coupling_size_MHz": 0.188, "highest_NQR_line_MHz": 0.142}, "H4": {"Vzz_1e21_V_per_m2": 2.1, "asymmetry": 0.04, "isotope": "2H", "quadrupole_coupling_size_MHz": 0.145, "highest_NQR_line_MHz": 0.11}, "H5": {"Vzz_1e21_V_per_m2": 2.71, "asymmetry": 0.02, "isotope": "2H", "quadrupole_coupling_size_MHz": 0.187, "highest_NQR_line_MHz": 0.141}, "H6": {"Vzz_1e21_V_per_m2": 2.03, "asymmetry": 0.05, "isotope": "2H", "quadrupole_coupling_size_MHz": 0.14, "highest_NQR_line_MHz": 0.107}, "H7": {"Vzz_1e21_V_per_m2": 2.87, "asymmetry": 0.03, "isotope": "2H", "quadrupole_coupling_size_MHz": 0.198, "highest_NQR_line_MHz": 0.15}, "H8": {"Vzz_1e21_V_per_m2": 2.78, "asymmetry": 0.03, "isotope": "2H", "quadrupole_coupling_size_MHz": 0.192, "highest_NQR_line_MHz": 0.146}, "H9": {"Vzz_1e21_V_per_m2": 2.75, "asymmetry": 0.04, "isotope": "2H", "quadrupole_coupling_size_MHz": 0.19, "highest_NQR_line_MHz": 0.144}, "H10": {"Vzz_1e21_V_per_m2": 2.05, "asymmetry": 0.02, "isotope": "2H", "quadrupole_coupling_size_MHz": 0.142, "highest_NQR_line_MHz": 0.107}, "H11": {"Vzz_1e21_V_per_m2": 2.79, "asymmetry": 0.03, "isotope": "2H", "quadrupole_coupling_size_MHz": 0.193, "highest_NQR_line_MHz": 0.146}, "H12": {"Vzz_1e21_V_per_m2": 2.82, "asymmetry": 0.03, "isotope": "2H", "quadrupole_coupling_size_MHz": 0.195, "highest_NQR_line_MHz": 0.147}, "H13": {"Vzz_1e21_V_per_m2": 2.07, "asymmetry": 0.01, "isotope": "2H", "quadrupole_coupling_size_MHz": 0.143, "highest_NQR_line_MHz": 0.107}, "H14": {"Vzz_1e21_V_per_m2": 2.08, "asymmetry": 0.05, "isotope": "2H", "quadrupole_coupling_size_MHz": 0.143, "highest_NQR_line_MHz": 0.109}, "H15": {"Vzz_1e21_V_per_m2": 2.02, "asymmetry": 0.06, "isotope": "2H", "quadrupole_coupling_size_MHz": 0.139, "highest_NQR_line_MHz": 0.107}, "H16": {"Vzz_1e21_V_per_m2": 2.08, "asymmetry": 0.01, "isotope": "2H", "quadrupole_coupling_size_MHz": 0.144, "highest_NQR_line_MHz": 0.108}, "H17": {"Vzz_1e21_V_per_m2": 2.02, "asymmetry": 0.06, "isotope": "2H", "quadrupole_coupling_size_MHz": 0.14, "highest_NQR_line_MHz": 0.107}, "B1": {"Vzz_1e21_V_per_m2": 1.32, "asymmetry": 0.46, "Vzz_axis": "at 87° to the line to its nearest atom, an H", "isotope": "11B", "quadrupole_coupling_size_MHz": 1.29, "highest_NQR_line_MHz": 0.67}, "B2": {"Vzz_1e21_V_per_m2": 1.16, "asymmetry": 0.55, "Vzz_axis": "at 87° to the line to its nearest atom, an H", "isotope": "11B", "quadrupole_coupling_size_MHz": 1.13, "highest_NQR_line_MHz": 0.595}, "B3": {"Vzz_1e21_V_per_m2": 0.47, "asymmetry": 0.23, "Vzz_axis": "at 24° to its shortest bond (to N)", "isotope": "11B", "quadrupole_coupling_size_MHz": 0.461, "highest_NQR_line_MHz": 0.233}, "B4": {"Vzz_1e21_V_per_m2": -0.9, "asymmetry": 0.02, "Vzz_axis": "towards a neighbouring H", "isotope": "11B", "quadrupole_coupling_size_MHz": 0.88, "highest_NQR_line_MHz": 0.44}, "B5": {"Vzz_1e21_V_per_m2": 1.4, "asymmetry": 0.5, "Vzz_axis": "at 83° to the line to its nearest atom, an H", "isotope": "11B", "quadrupole_coupling_size_MHz": 1.37, "highest_NQR_line_MHz": 0.714}, "B6": {"Vzz_1e21_V_per_m2": 1.44, "asymmetry": 0.54, "Vzz_axis": "at 83° to the line to its nearest atom, an H", "isotope": "11B", "quadrupole_coupling_size_MHz": 1.41, "highest_NQR_line_MHz": 0.738}, "B7": {"Vzz_1e21_V_per_m2": 1.36, "asymmetry": 0.52, "Vzz_axis": "at 86° to the line to its nearest atom, an H", "isotope": "11B", "quadrupole_coupling_size_MHz": 1.34, "highest_NQR_line_MHz": 0.699}, "B8": {"Vzz_1e21_V_per_m2": 1.19, "asymmetry": 0.59, "Vzz_axis": "at 87° to the line to its nearest atom, an H", "isotope": "11B", "quadrupole_coupling_size_MHz": 1.17, "highest_NQR_line_MHz": 0.616}, "B9": {"Vzz_1e21_V_per_m2": -1.22, "asymmetry": 0.54, "Vzz_axis": "towards a neighbouring H", "isotope": "11B", "quadrupole_coupling_size_MHz": 1.19, "highest_NQR_line_MHz": 0.625}, "B10": {"Vzz_1e21_V_per_m2": -0.9, "asymmetry": 0.93, "Vzz_axis": "at 54° to its shortest bond (to B)", "isotope": "11B", "quadrupole_coupling_size_MHz": 0.886, "highest_NQR_line_MHz": 0.503}, "O": {"Vzz_1e21_V_per_m2": -16.4, "asymmetry": 0.12, "isotope": "17O", "quadrupole_coupling_size_MHz": 10.1, "highest_NQR_line_MHz": 3.03}, "N": {"Vzz_1e21_V_per_m2": -1.36, "asymmetry": 0.8, "isotope": "14N", "quadrupole_coupling_size_MHz": 0.67, "highest_NQR_line_MHz": 0.637}}}, "ground_state": {"method": "r²SCAN+rVV10", "program": "dft", "energy_above_hull_meV_per_atom": 183, "magnetic_order": "none"}, "notes_on_the_results": {"notes": ["By Löwdin's projections, B5's p orbital along the axis of Vzz holds 0.64 electrons, and the two across it 0.88 each on average; B6's p orbital along the axis of Vzz holds 0.64 electrons, and the two across it 0.88 each on average; B7's p orbital along the axis of Vzz holds 0.64 electrons, and the two across it 0.88 each on average. These counts move charge from anions to cations, so they compare only between sites with like neighbours, and to about 0.03 electron. In our tests such counts followed large changes of a gradient, but not always those of about 10%.", "Where the asymmetry is near 1, Vzz's sign and axis say little.", "The remaining notes are on the crystal's structure and ground state.", "Its volume ends 8% smaller than in the measured structure from which it began. The calculation leaves out thermal and zero-point expansion."]}, "run_times": {"this_property": ["r²SCAN+rVV10 single point with electric field gradients (64 atoms, 72 k-points): 19 s on 16 vCPUs (AMD EPYC).", "r²SCAN+rVV10 single point (64 atoms, 72 k-points): 29 s on 16 vCPUs (AMD EPYC).", "Together these used 13 vCPU-minutes."]}}